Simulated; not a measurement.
{"formula": "MoP", "space_group": "I4_1md", "property": "optical response and colour of a metal", "method": {"name": "r²SCAN", "program": "dft", "known_error": "In our tests on 21 metals, its reflectance near 633 nm missed the measured one by 4 percentage points in the median, but by 19 to 28 in copper, TiN and AuAl₂, and in an earlier test by 38 in VN."}, "notes": ["The spectrum is that of independent particles, without local fields or spin–orbit coupling. The free electrons' damping isn't calculated, but taken as 0.1 eV. The transitions between bands are smeared by 0.1 eV, and their lifetimes, which would smooth peaks and dips, are left out.", "A reflectance is a flat surface's at normal incidence, and the colour is that of its mirror reflection in daylight. They and ε are means over polarisations. The film is free-standing and has that mean ε, and the sunlight is AM1.5G. The sphere is far smaller than the wavelength, and a value for a range is a mean over photon energy.", "The lowest plasmon is taken as the first energy at which ε₁ rises through zero with an ε₂ under 2, or under 5 if that zero is sharp. The strongest peak of energy loss can lie far higher. Over 8 eV ε₁ often grazes zero, so the plasmon can be many eV wide, and another zero could have counted. Its energy hasn't been tested against measurement."], "values": {"unscreened_plasma_energy_of_free_electrons_eV": 4.6, "least_unscreened_plasma_energy_over_polarisations_eV": 4.51, "polarisation_of_plasmon_and_onset": "none, as they are those of the mean ε", "lowest_plasmon_eV": 22.89, "interband_onset_eV": null, "reflectance_percent": {"450 nm": 49, "550 nm": 49, "633 nm": 48, "650 nm": 47}, "permittivity_at_633_nm": {"ε1": 13, "ε2": 19}, "interband_ε2": {"0.5 eV": 40, "0.75 eV": 35, "1 eV": 15, "1.25 eV": 12, "1.5 eV": 12, "2 eV": 19, "3 eV": 17, "5 eV": 14}, "colour_CIELAB": {"L*": 76, "a*": -1, "b*": 0, "C*": 1}, "sunlight_absorbed_by_an_opaque_piece_percent": 49, "daylight_through_a_10_nm_film_percent": 21, "width_of_hyperbolic_range_eV": 0.0, "absorption_of_a_small_sphere_in_water_um2_per_um3": {"400 to 700 nm": 10, "700 to 1350 nm": 6.8}, "mean_interband_ε2_from_800_to_2500_nm": 22}, "structure": {"cell": {"a": 3.211, "c": 11.209}, "sites": [["Mo", "4a", 0, 0, 0], ["P", "4a", 0, 0, 0.4178]], "relaxed_in": "r²SCAN", "starting_structure": "a calculated one from the Alexandria database"}, "ground_state": {"method": "r²SCAN", "program": "dft", "energy_above_hull_meV_per_atom": 46, "magnetic_order": "none"}, "notes_on_the_results": {"notes": ["The free electrons' plasma energy is 4.60 eV (4.5 across c and 4.8 along c). The mean ε₁ first rises through zero at 1.19 eV, but with an ε₂ of 13 that is too damped to count as a plasmon. The lowest zero that is sharp, or has little loss, is the plasmon at 22.89 eV.", "Up to 8 eV, the mean ε₂ of the transitions between bands has local peaks of 46 at 0.6 eV, 20 at 2.3 eV and 15 at 5.2 eV. It is already over 1 at 0.3 eV, the lowest energy that is looked at, so no onset is given. A clear window, in which it stays under 1 just above the plasmon, is looked for only where the plasmon lies under 5 eV.", "At 633 nm, depending on the polarisation, it reflects 51% across c and 42% along c, a contrast of 9 points.", "Between 0.5 and 5 eV, a small sphere of it in water absorbs with its most prominent peak at 3.28 eV, where its cross-section for each volume is 27 μm² per μm³ and ε is 0.79 + 8.7i for the polarisation that absorbs most. The sphere's plasmon needs ε₁ near −3.5 and a small ε₂.", "From 5.92 eV to 6.57 eV, ε₁ is negative for one polarisation and positive for another, and that is the widest of several such stretches. But to count as hyperbolic it has to be larger in size than ε₂ in both, and no such range is 0.05 eV wide. Within that stretch it comes nearest at 6.12 eV, where ε is −1.8 + 14i across c and 3.8 + 13i along c.", "The remaining notes are on the crystal's structure and ground state.", "The crystal lies 46 meV per atom above another structure of this formula, a measured one (COD 1539074) in space group P-6m2."]}, "run_times": {"this_property": ["r²SCAN single point with independent-particle optics (4 atoms, 1,125 k-points, 29 empty bands): 2.5 min on 4 vCPUs (AMD EPYC)."]}}